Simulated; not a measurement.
{"material": "amorphous As₁₆Se₅₃Te₃₁", "family": "selector and phase-change alloys", "design": {"base": "Se", "second": "Te", "second_percent": 31, "third": "As", "third_percent": 16, "fourth": null, "fourth_percent": 0}, "nominal_atomic_percent": {"As": 16.0, "Se": 53.0, "Te": 31.0}, "method": "One cell of this glass, which learned potentials quenched from the melt and DFT then relaxed. One cell's values scatter about the glass's. The melts were cooled under a load, which was chosen to bring six trial glasses near their measured densities. So fast a quench leaves more disorder than a real glass has, and the composition may really crystallise or unmix. VASP then calculated the cells in r²SCAN+rVV10 at one k-point, without spin. A cell counts as relaxed if no force is over 0.15 eV/Å. A learned potential proposes how the ions follow a strain or a field, and directions in which it slides are pinned. That can leave one cell's modulus a fifth too high. The moduli are Voigt's averages, an upper bound. Neighbours are counted within 0.4 Å of the sum of their covalent radii but not across four-membered rings, and their means are over the atoms. The mean bond length averages each kind of bond's median. The formation energy is from the elements' crystals and molecules, whose runs had their own cutoff and k-meshes, with no correction. The electrons' responses are plain r²SCAN's. The spectrum is of independent electrons on a finer mesh, with the empty bands raised by HSE06's shift. Tauc's line is fitted where α is 100,000 to 400,000 per cm. The index is at 1550 nm, from that spectrum alone. The index leaves out the defects' absorption, below the Tauc gap or under 0.25 eV in r²SCAN. A nearly gapless cell's index can be a fifth from the others'.", "check_against_measurements": {"summary": "Against measurements on chalcogenide films and glasses, this method's mean error, and its root-mean-square error in a change, were: density 3% low and 4% (32 cases, and 1 with no value); Young's modulus 14% low and 20% (32 cases); index 7% high and 11% (18 cases); dielectric constant κ 4% high and 24% (8 cases, and 2 with no value); Tauc gap 22% low and 29% (27 cases). Over amorphous materials of all sorts, they were 1% high and 2% for 50 bond lengths, and 1% high and 13% for 53 coordination numbers. Between like materials the Tauc gap did no better than predicting no change. There were too few cases to judge dielectric constant κ. No formation energy or thermal conductivity was compared.", "properties": {"density": {"bar": "met", "least_change_taken_as_resolved": "10%"}, "Young's modulus": {"bar": "missed, with an error in a change of 20%, against a bar of 13% and 44% for predicting no change", "least_change_taken_as_resolved": "22%"}, "refractive index": {"bar": "missed, with an error in a change of 11%, against a bar of 3.5% and 22% for predicting no change", "least_change_taken_as_resolved": "13%"}, "mean bond length": {"bar": "missed, with an error in a change of 2.7% among films, against a bar of 2% and 22% for predicting no change", "least_change_taken_as_resolved": "4%"}, "mean coordination number": {"bar": "missed, with an error in a change of 13% (15% among films), against a bar of 10% and 69% for predicting no change", "least_change_taken_as_resolved": "17%"}}, "failed": {"Tauc gap, between like materials": "an error in a change of 29%, against a bar of 9% and 24% for predicting no change"}}, "atoms_in_the_cell": {"As": 16, "Se": 53, "Te": 31}, "density_g_per_cm3": 4.986, "mean_coordination": 2.32, "mean_bond_length_angstrom": 2.562, "formation_energy_ev_per_atom": 0.053, "failures": ["It gave no elastic constants. They came out unstable, which this method's noise can cause."], "structure_from_the_learned_potential": {"cubic_cell_side_angstrom": 14.658, "positions_angstrom": {"As": [[5.864, 0.694, 13.833], [14.563, 13.558, 3.42], [12.758, 14.334, 6.536], [0.257, 2.959, 2.422], [6.074, 4.04, 4.022], [1.381, 0.798, 0.008], [13.655, 5.353, 11.482], [12.229, 13.967, 10.054], [11.353, 2.954, 2.535], [2.332, 14.042, 11.051], [10.945, 6.49, 13.832], [12.531, 14.482, 0.575], [1.434, 10.597, 13.056], [7.85, 11.118, 6.254], [10.27, 13.139, 12.955], [0.333, 8.939, 3.723]], "Se": [[2.511, 8.617, 13.84], [10.465, 6.256, 11.458], [8.307, 1.053, 1.893], [0.957, 2.578, 6.243], [13.142, 5.487, 13.836], [7.695, 3.194, 12.389], [7.951, 14.452, 14.582], [8.461, 4.876, 7.466], [1.632, 10.409, 10.652], [7.94, 5.409, 0.698], [14.338, 7.71, 1.761], [0.337, 13.649, 5.815], [3.704, 14.509, 5.268], [0.547, 12.488, 10.48], [9.653, 2.95, 4.205], [6.415, 3.057, 6.131], [0.655, 0.956, 11.781], [0.677, 5.899, 8.345], [4.54, 3.209, 0.291], [11.464, 13.456, 4.663], [3.645, 4.142, 4.252], [1.75, 12.15, 2.696], [4.671, 9.206, 6.142], [11.581, 0.552, 13.129], [12.836, 11.843, 3.621], [9.766, 9.595, 6.457], [14.225, 2.445, 0.143], [1.954, 1.256, 2.447], [7.559, 9.059, 11.719], [9.933, 8.492, 2.961], [6.806, 6.4, 4.398], [10.416, 6.265, 7.945], [12.546, 3.224, 11.153], [11.222, 12.401, 0.401], [2.8, 0.362, 8.938], [13.948, 9.403, 12.961], [13.197, 1.928, 3.764], [3.913, 8.845, 3.787], [5.962, 0.008, 11.556], [13.286, 7.895, 5.074], [12.188, 12.605, 8.083], [4.708, 9.561, 14.202], [1.243, 4.777, 12.225], [9.839, 4.39, 14.404], [5.805, 10.289, 8.945], [2.178, 7.349, 4.076], [5.09, 6.837, 0.959], [8.731, 12.244, 4.303], [12.082, 5.267, 2.702], [8.405, 12.843, 7.844], [2.774, 8.669, 7.307], [0.003, 13.433, 0.046], [11.503, 11.983, 11.207]], "Te": [[7.966, 11.159, 10.03], [0.208, 4.996, 6.015], [3.624, 2.852, 6.628], [9.44, 9.709, 13.255], [7.5, 8.883, 2.329], [5.883, 13.843, 6.749], [13.501, 9.235, 7.255], [9.183, 8.437, 8.69], [13.526, 2.486, 8.905], [9.681, 5.877, 3.65], [3.261, 5.346, 8.811], [3.347, 12.009, 4.675], [2.05, 2.966, 10.614], [3.947, 7.101, 10.949], [6.178, 0.463, 3.327], [7.846, 10.982, 0.549], [1.126, 10.705, 6.643], [6.498, 12.366, 3.06], [11.4, 8.491, 10.634], [4.569, 11.697, 12.8], [6.652, 6.617, 7.032], [9.833, 1.198, 7.22], [5.982, 2.494, 10.627], [4.407, 12.585, 8.75], [3.283, 5.16, 1.485], [13.035, 9.649, 0.635], [11.715, 3.289, 6.987], [6.081, 4.91, 13.579], [6.235, 5.859, 10.052], [4.182, 13.522, 0.186], [9.884, 0.685, 9.904]]}}, "structure_relaxed_by_dft": {"cubic_cell_side_angstrom": 14.598, "positions_angstrom": {"As": [[5.878, 0.714, 13.784], [14.559, 13.617, 3.322], [12.833, 14.395, 6.401], [0.457, 3.201, 2.109], [6.035, 3.961, 4.085], [1.334, 0.799, 14.42], [13.587, 5.422, 11.485], [12.16, 13.897, 9.886], [11.534, 3.092, 2.467], [2.098, 13.968, 11.031], [10.719, 6.22, 13.947], [12.416, 14.404, 0.509], [1.373, 10.576, 13.063], [7.838, 11.101, 6.311], [10.203, 12.981, 12.794], [0.395, 8.833, 3.742]], "Se": [[2.482, 8.611, 13.83], [10.19, 6.101, 11.552], [8.244, 0.851, 1.923], [0.995, 2.474, 6.339], [13.019, 5.522, 13.836], [7.686, 3.064, 12.239], [7.964, 14.311, 14.494], [8.36, 4.661, 7.195], [1.614, 10.35, 10.652], [7.849, 5.159, 0.8], [14.43, 7.625, 1.737], [0.393, 13.481, 5.717], [3.709, 14.456, 5.202], [0.425, 12.356, 10.312], [9.801, 3.019, 4.082], [6.49, 3.072, 6.288], [0.406, 0.979, 11.686], [0.894, 5.822, 8.301], [4.416, 3.092, 0.269], [11.526, 13.797, 4.427], [3.607, 4.058, 4.363], [1.795, 12.208, 2.511], [4.762, 9.274, 5.931], [11.507, 0.489, 12.976], [12.697, 12.037, 3.397], [9.777, 9.607, 6.491], [14.09, 2.397, 0.022], [2.101, 1.451, 2.176], [7.434, 9.125, 12.022], [9.815, 8.526, 2.986], [6.678, 6.287, 4.34], [10.515, 6.145, 7.923], [12.462, 3.319, 11.121], [11.176, 12.284, 0.308], [2.7, 0.393, 8.965], [13.845, 9.363, 12.977], [13.486, 2.539, 3.855], [3.897, 8.758, 3.592], [5.734, 14.582, 11.509], [13.211, 7.762, 5.001], [12.022, 12.656, 7.837], [4.646, 9.611, 14.23], [1.232, 4.801, 12.261], [9.689, 4.055, 14.432], [5.743, 10.229, 8.926], [2.238, 7.246, 4.131], [5.053, 6.698, 0.822], [8.747, 12.296, 4.391], [11.883, 5.515, 2.406], [8.329, 12.82, 7.95], [3.05, 8.512, 7.227], [14.557, 13.365, 14.589], [11.349, 11.88, 10.949]], "Te": [[7.822, 11.066, 10.159], [0.243, 4.924, 5.985], [3.577, 2.804, 6.737], [9.573, 9.715, 13.194], [7.408, 8.91, 2.289], [5.889, 13.728, 6.888], [13.533, 8.968, 7.292], [9.111, 8.234, 8.549], [13.587, 2.563, 8.944], [9.526, 5.871, 3.55], [3.393, 5.167, 8.82], [3.36, 12.003, 4.523], [2.08, 2.906, 10.746], [4.076, 7.081, 10.879], [5.975, 0.434, 3.323], [7.644, 11.038, 0.575], [1.18, 10.391, 6.795], [6.494, 12.249, 3.137], [11.156, 8.365, 10.922], [4.444, 11.739, 12.844], [6.666, 6.576, 7.116], [9.852, 1.396, 7.201], [5.915, 2.435, 10.506], [4.287, 12.454, 8.777], [3.23, 5.092, 1.514], [12.96, 9.499, 0.74], [11.814, 3.463, 6.977], [5.995, 4.759, 13.521], [6.422, 5.931, 10.087], [4.183, 13.565, 0.321], [9.898, 0.832, 9.856]]}}, "run_times": ["melt and quench on a learned NEP in LAMMPS, and an anneal on PET-MAD-S 1.6, 6 runs (100 atoms): 678 to 1,324 s each on 4 vCPUs (AMD EPYC, Intel Xeon).", "r²SCAN+rVV10 relaxation in VASP, 6 runs (100 atoms): 866 to 2,456 s each on 16 vCPUs (AMD EPYC, Intel Xeon).", "r²SCAN response to a field in VASP, 3 runs (100 atoms): 4,295 to 5,565 s each on 16 vCPUs (AMD EPYC).", "r²SCAN+rVV10 force constants in VASP, with no result: 337 s on 16 vCPUs (AMD EPYC).", "r²SCAN+rVV10 elastic constants in VASP, 5 runs (100 atoms): 1,028 to 1,959 s each on 16 vCPUs (AMD EPYC, Intel Xeon).", "HSE06 levels in VASP, 4 runs (100 atoms): 254 to 372 s each on 16 vCPUs (AMD EPYC, Intel Xeon).", "r²SCAN optical spectrum in VASP, 4 runs (100 atoms): 483 to 702 s each on 16 vCPUs (AMD EPYC, Intel Xeon).", "r²SCAN response to a field in VASP, with no result: 140 s on 16 vCPUs (AMD EPYC).", "r²SCAN+rVV10 force constants in VASP, 2 runs (100 atoms): 516 to 1,045 s each on 16 vCPUs (AMD EPYC).", "r²SCAN+rVV10 elastic constants in VASP, with no result: 1,984 s on 16 vCPUs (Intel Xeon)."]}